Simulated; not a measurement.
{"formula": "GdRu2Al10", "space_group": "Cmcm", "property": "magnetic moments under pressure", "method": {"name": "r²SCAN, from cells of slightly less and more volume with the shape and atoms relaxed, at 0 K", "program": "dft", "known_error": "In our tests of r²SCAN on three strongly magnetic metals, the net moment's fall with pressure was within 12% of the measured one in two of them, but three times too small in YFe₂, and in 29 crystals whose d ln m/d ln V was 1 or more, another meta-GGA found no magnetic order in half, and typically differed by a factor of two in the rest."}, "notes": ["The remaining notes are on the crystal's structure and ground state.", "r²SCAN can choose the wrong magnetic order in a metal."], "values": {"log_moment_slope_with_log_volume": 0.11, "hydrostatic_bulk_modulus_GPa": 122}, "structure": {"cell": {"a": 9.032, "b": 10.213, "c": 9.096}, "sites": [["Gd", "4c", 0, 0.1258, 0.25], ["Ru", "8d", 0.25, 0.25, 0], ["Al", "8e", 0.2263, 0, 0], ["Al", "8f", 0, 0.1587, 0.6004], ["Al", "8f", 0, 0.377, 0.0503], ["Al", "8g", 0.1497, 0.6304, 0.25], ["Al", "8g", 0.2258, 0.3646, 0.25]], "relaxed_in": "r²SCAN", "starting_structure": "a calculated one from the Materials Project"}, "ground_state": {"method": "r²SCAN", "program": "dft", "energy_above_hull_meV_per_atom": 0, "magnetic_order": "antiferromagnetic"}, "notes_on_the_results": {"notes": ["With 2% less and more volume (steps of 0.02 in ln V), and the shape and atoms relaxed, in the same magnetic order, the pressure changes by +2.55 and −2.35 GPa, which is a bulk modulus of 122 GPa. Each 1% of volume changes a by 0.34%, b by 0.31% and c by 0.35%.", "The integral of the spin density's size, which is 0.60 μB per atom, changes by −0.21% when squeezed and by +0.22% when stretched, so d ln m/d ln V is 0.11."]}, "run_times": {"this_property": ["r²SCAN relaxation in a fixed cell, 6 runs (52 atoms, 120 k-points, spin-polarised): from 54 s (2 steps) to 2.5 min (4 steps) on 16 vCPUs (AMD EPYC), summing to 11 min."]}}